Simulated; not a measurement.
{"series": "on β-Si₃N₄(0001) with 6.0 NH₂ and 6.0 NH per nm²: first MoF₆ binds at N–H and loses F as HF; and in this step HY replaces the grafted group's F with Y, releasing HF", "what_changes": "the molecule HY", "about": "These values are gathered from the members' own records, and the series may have further members that aren't given here. A pair of members is compared in the methods that have both. The methods disagree on it if two put it in opposite orders, each by more than any stated margin, and it's otherwise too close to tell if one is within that margin. Signs are counted likewise. A percentage is null where the mean size is within the margin. Agreement between methods doesn't show that they're right.", "quantities": [{"quantity": "the adsorption energy, in eV", "methods_and_checks": ["Plane-wave PAW DFT on slabs in the DFT code, with no zero-point terms. A learned potential proposed the structures, r²SCAN+rVV10 converged them, and any other method is a single point on those. This sort of step missed our check against measurements. Against 4 measured apparent activation energies, of silanes with silica's OH and of water with Al–CH₃, with zero-point terms added, r²SCAN+rVV10 was off by 0.27 eV on average (31% of their mean size), and too low in 2. On the same structures the error was 0.26 eV (30%) in HSE06-D3(BJ), 0.28 eV (33%) in rev-vdW-DF2, 0.48 eV (56%) in RPBE. Of 5 differences over 0.3 eV between those cases, r²SCAN+rVV10 had the right sign in 3, and was off by 0.45 eV (55%) on average. One reference was measured in supercritical CO₂, and one is our slope through two measured rates. No barrier of a metal precursor, or on a nitride, was checked. As a rough test of energies, one molecule's ligand exchanges in r²SCAN+rVV10 released this share of a whole cycle's measured heat, which includes the film's condensation: 72% for Al₂O₃. RPBE has no dispersion term, so can put a state that dispersion binds, as it does a large adsorbed molecule, far too high. The methods' agreement is therefore also counted without it."], "members": [{"member": "NH₃", "note": "Its own record lists a doubt.", "r²SCAN+rVV10": -0.54, "HSE06-D3(BJ)": -0.49, "rev-vdW-DF2": -0.43, "RPBE": 0.04, "ωB97M-V": -0.56}, {"member": "N₂H₄", "note": "Its own record lists a doubt. Its path starts with one bond already parted, for which no saddle was located.", "r²SCAN+rVV10": -0.85, "HSE06-D3(BJ)": -0.57, "rev-vdW-DF2": -0.61, "RPBE": 0.33, "ωB97M-V": -0.8}], "agreement": {"margin": 0.03, "all methods but RPBE": {"on_each_member's_sign": {"agree": 2, "disagree": 0}, "on_each_pair's_order": {"agree": 1, "disagree": 0}}, "all methods": {"on_each_member's_sign": {"agree": 0, "disagree": 2}, "on_each_pair's_order": {"agree": 0, "disagree": 1}}, "HSE06-D3(BJ) against r²SCAN+rVV10": {"on_each_member's_sign": {"agree": 2, "disagree": 0}, "on_each_pair's_order": {"agree": 1, "disagree": 0}, "mean_difference": 0.165, "mean_absolute_difference_as_percent_of_the_mean_size": 23.7, "mean_absolute_difference_in_changes_between_members_as_percent_of_their_mean_size": 74.2}, "rev-vdW-DF2 against r²SCAN+rVV10": {"on_each_member's_sign": {"agree": 2, "disagree": 0}, "on_each_pair's_order": {"agree": 1, "disagree": 0}, "mean_difference": 0.175, "mean_absolute_difference_as_percent_of_the_mean_size": 25.2, "mean_absolute_difference_in_changes_between_members_as_percent_of_their_mean_size": 41.9}, "ωB97M-V against r²SCAN+rVV10": {"on_each_member's_sign": {"agree": 2, "disagree": 0}, "on_each_pair's_order": {"agree": 1, "disagree": 0}, "mean_difference": 0.015, "mean_absolute_difference_as_percent_of_the_mean_size": 5.0, "mean_absolute_difference_in_changes_between_members_as_percent_of_their_mean_size": 22.6}, "RPBE against r²SCAN+rVV10": {"on_each_member's_sign": {"agree": 0, "disagree": 2}, "on_each_pair's_order": {"agree": 0, "disagree": 1}, "mean_difference": 0.88, "mean_absolute_difference_as_percent_of_the_mean_size": 126.6, "mean_absolute_difference_in_changes_between_members_as_percent_of_their_mean_size": 193.5}}}, {"quantity": "the reaction energy, in eV", "methods_and_checks": ["Plane-wave PAW DFT on slabs in the DFT code, with no zero-point terms. A learned potential proposed the structures, r²SCAN+rVV10 converged them, and any other method is a single point on those. This sort of step missed our check against measurements. Against 4 measured apparent activation energies, of silanes with silica's OH and of water with Al–CH₃, with zero-point terms added, r²SCAN+rVV10 was off by 0.27 eV on average (31% of their mean size), and too low in 2. On the same structures the error was 0.26 eV (30%) in HSE06-D3(BJ), 0.28 eV (33%) in rev-vdW-DF2, 0.48 eV (56%) in RPBE. Of 5 differences over 0.3 eV between those cases, r²SCAN+rVV10 had the right sign in 3, and was off by 0.45 eV (55%) on average. One reference was measured in supercritical CO₂, and one is our slope through two measured rates. No barrier of a metal precursor, or on a nitride, was checked. As a rough test of energies, one molecule's ligand exchanges in r²SCAN+rVV10 released this share of a whole cycle's measured heat, which includes the film's condensation: 72% for Al₂O₃. RPBE has no dispersion term, so can put a state that dispersion binds, as it does a large adsorbed molecule, far too high. The methods' agreement is therefore also counted without it."], "members": [{"member": "NH₃", "note": "Its own record lists a doubt. In RPBE another of its products lies lower.", "r²SCAN+rVV10": 0.54, "HSE06-D3(BJ)": 0.46, "rev-vdW-DF2": 0.55, "RPBE": 0.88, "ωB97M-V": 0.41}, {"member": "N₂H₄", "note": "Its own record lists a doubt. In RPBE another of its products lies lower.", "r²SCAN+rVV10": 0.02, "HSE06-D3(BJ)": 0.02, "rev-vdW-DF2": 0.03, "RPBE": 0.46, "ωB97M-V": 0.09}], "agreement": {"margin": 0.03, "all methods but RPBE": {"on_each_member's_sign": {"agree": 1, "disagree": 0, "too_close_to_tell": 1}, "on_each_pair's_order": {"agree": 1, "disagree": 0}}, "all methods": {"on_each_member's_sign": {"agree": 1, "disagree": 0, "too_close_to_tell": 1}, "on_each_pair's_order": {"agree": 1, "disagree": 0}}, "HSE06-D3(BJ) against r²SCAN+rVV10": {"on_each_member's_sign": {"agree": 1, "disagree": 0, "too_close_to_tell": 1}, "on_each_pair's_order": {"agree": 1, "disagree": 0}, "mean_difference": -0.04, "mean_absolute_difference_as_percent_of_the_mean_size": 14.3, "mean_absolute_difference_in_changes_between_members_as_percent_of_their_mean_size": 15.4}, "rev-vdW-DF2 against r²SCAN+rVV10": {"on_each_member's_sign": {"agree": 1, "disagree": 0, "too_close_to_tell": 1}, "on_each_pair's_order": {"agree": 1, "disagree": 0}, "mean_difference": 0.01, "mean_absolute_difference_as_percent_of_the_mean_size": 3.6, "mean_absolute_difference_in_changes_between_members_as_percent_of_their_mean_size": 0.0}, "ωB97M-V against r²SCAN+rVV10": {"on_each_member's_sign": {"agree": 1, "disagree": 0, "too_close_to_tell": 1}, "on_each_pair's_order": {"agree": 1, "disagree": 0}, "mean_difference": -0.03, "mean_absolute_difference_as_percent_of_the_mean_size": 35.7, "mean_absolute_difference_in_changes_between_members_as_percent_of_their_mean_size": 38.5}, "RPBE against r²SCAN+rVV10": {"on_each_member's_sign": {"agree": 1, "disagree": 0, "too_close_to_tell": 1}, "on_each_pair's_order": {"agree": 1, "disagree": 0}, "mean_difference": 0.39, "mean_absolute_difference_as_percent_of_the_mean_size": 139.3, "mean_absolute_difference_in_changes_between_members_as_percent_of_their_mean_size": 19.2}}}]}